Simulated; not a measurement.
{"property": "formation energy and charge levels of a defect in a 2D semiconductor or insulator", "host": "monolayer ZrSe₂ (1T)", "formula": "ZrSe2", "defect": "Zr on a site of Se beside a vacancy on a site of Se across the layer", "symbol": "Zr_Se–v_Se(across)", "series": ["Atoms on a site of Se, beside a vacancy on a site of Se across the layer, in monolayer ZrSe₂, with what is put in changing", "Monolayers with Zr on the site of an anion beside a vacancy on the site of an anion across the layer, with the host changing"], "method": "Plane-wave PAW DFT in our DFT code, on a free-standing monolayer that repeats only in its plane, with no symmetry and no vibrations. r²SCAN+rVV10 made 104 rough relaxations in a cell of 36 sites at one k-point, from different sites, remade bonds, random moves and net spins, and from the lowest neutral shapes among 120 relaxations in a learned potential. The search had no starts from the learned potential PET-MAD. In 3,051 other cases its starts gave a neutral form over 0.1 eV (4% of a typical gap) below the other first starts' in 1.0%, and such a form of another defect in 2.4%. That test covered only neutral states. r²SCAN+rVV10 relaxed the lowest few at each charge in the main cell of 108 sites at Γ, and HSE06, which has no dispersion here, relaxed the lowest few of those, and each charge's shape at the next. r²SCAN+rVV10 also tried HSE06's lowest. rev-vdW-DF2 relaxed only r²SCAN+rVV10's lowest, or failing that HSE06's. Each of these three functionals has its own lattice, which is held. Forces were brought under 0.025 eV/Å. The charges from −2 to +2 were tried. The screened hybrid is a single point on HSE06's structure. It is r²SCAN with a share of exact exchange that follows the sheet's calculated screening, from 7% at short range to 100% at long range. Spin–orbit coupling is only in the values that name it, which are single points with any moment along the normal. Each listed charge's lowest state in the main cell was tested by our DFT code's search for lower electronic states. A charged cell is corrected to a lone defect by our own form of the dielectric-slab correction (after Komsa and others, Phys. Rev. X 4, 031044), with r²SCAN+rVV10's static polarisabilities and the far atoms' potentials.", "lab_check_and_known_error": "This kind missed its lab check for levels, sites and ionisation energies, and passed it for the type of doping. The levels were measured by tunnelling in Mo and W dichalcogenides on substrates, while these sheets are free, and are themselves uncertain by 0.1 to 0.35 eV. With spin–orbit shifts added, HSE06's one-electron levels missed 21 measured depths by 0.30 eV on average (14% of the gap, against a mark of 10%), mostly by being shallower, and ordered 87% of clearly different pairs rightly. Its charge transition levels missed 12 by 0.29 eV (15%), the screened hybrid's by 0.27 (14%), and both ordered only 55% rightly. HSE06 had the measured type of doping in 24 of 26 cases, and the site, shape or spin in 10 of 14, some of them measured on thicker crystals, and two hosts' ionisation energies missed by 3% on average. Before doubtful measurements were set aside those were 25 of 29, 10 of 15 and, for three hosts, 6%. No formation energy was checked against a measurement. In r²SCAN+rVV10, and mostly in Mo and W dichalcogenides, a cell about twice as large moved formation energies and levels by 0.02 eV on average (under 1% of the mean energy or gap), though a shallow carrier's can move by 0.2. In that functional VASP repeated 49 formation energies to 0.02 eV on average (0.7% of their mean size), and 99 levels to under 0.01 eV (0.3% of the gap). In 59 cases from across this kind, a search with three times the starts found an HSE06 state that was over 0.1 eV lower (4% of a typical gap) at 10 of 195 charges, by up to 0.85 eV, though at none in a Mo or W dichalcogenide.", "definitions": "A defect counts as named while its guests stay near their sites and no other atom leaves its own by most of a bond. Other defects of the same atoms, such as swaps, weren't searched in full. Charge transition levels are thermodynamic, between the lowest shapes and spins found at each charge, and include the weakly screened energy of charging a sheet in vacuum. Of the band gaps, only the screened hybrid's and G₀W₀'s have that energy too, so a level just beyond another method's edge (a negative depth) can be inside a free sheet's gap. The screened hybrid's depths can be a few tenths of an eV too large, as its gap is mostly wider than G₀W₀'s and lacks spin–orbit coupling. A substrate or a dielectric would narrow the gap, and make donors and acceptors shallower. A carrier spreads over the cell if its mean weight on the outer half of the atoms is over 60% of that on all. A charge that is only such a carrier isn't counted, and a method that doesn't hold a charge has no value for its levels. A defect that is positive at mid-gap acts as a donor, and one that is negative as an acceptor, while a neutral one may still be a deep trap. There two charges are given where a level lies within 0.1 eV, and a neutral defect's spread carrier counts as given up. The screening length is 2π times the in-plane polarisability. One-electron levels are Kohn–Sham eigenvalues above that method's valence band, aligned by the far atoms with no charge correction. They're among the ten bands on either side of the last filled one, less those that spread over the cell. Without spin or spin–orbit coupling each holds two electrons. HSE06's solid reservoirs have r²SCAN+rVV10's cells, which are scaled to its own minimum unless they hold layers, chains or molecules. In a limit that is rich in one of the host's elements, the monolayer sets the other's, and no further compound is considered. A method in which the monolayer is unstable against its elements has no such limits. Heights count from the bent sheet, and nearest atoms are in Å from the defect's middle, with z along the normal. Moments are Hirshfeld's. A small v is a vacancy.", "notes": ["Zr_Se–v_Se(across)(+2) ended with other moments in r²SCAN+rVV10 with spin–orbit coupling than it started with.", "Zr_Se–v_Se(across)(0) is counted, in r²SCAN+rVV10 and the runs that start from it, with a net spin of 2 μB (but nearer 0 with spin–orbit coupling, where it's free).", "Zr_Se–v_Se(across)(0) has another spin within 0.05 eV in HSE06, so its spin is undecided.", "Zr_Se–v_Se(across)(0) ended with other moments in rev-vdW-DF2 than it started with.", "At the charge -1, r²SCAN+rVV10 didn't hold a further electron at the defect.", "At the charge -2, r²SCAN+rVV10 didn't hold a further electron at the defect.", "The charge +3 wasn't tried, and may be stable too."], "host_values": {"lattice_constants_Å": {"HSE06": [3.792], "r²SCAN+rVV10": [3.793], "rev-vdW-DF2": [3.777]}, "bonds_in_HSE06_Å": {"Zr–Se": [2.69]}, "band_gap_eV": {"HSE06": 1.21, "screened hybrid": 1.82, "r²SCAN+rVV10": 0.84, "rev-vdW-DF2": 0.46, "r²SCAN+rVV10 with spin–orbit coupling": 0.69, "G₀W₀ from r²SCAN, on HSE06's structure": 1.74}, "valence_band_from_the_vacuum_eV": {"HSE06": -6.18, "screened hybrid": -6.5, "r²SCAN+rVV10": -5.99, "rev-vdW-DF2": -5.76, "r²SCAN+rVV10 with spin–orbit coupling": -5.83}, "static_screening_length_in_r²SCAN+rVV10_Å": 169.1, "carriers_trapped_by_the_perfect_sheet": {"about": "In the same cells and methods, the sheet with no defect was searched for a pair of holes or of electrons that traps itself, from joined atoms and broken bonds, and in HSE06 for a single carrier, from a few distortions. A positive depth means that they are lower trapped than in the band, and a negative one that the state is metastable. No barrier to trapping was calculated, and none of this was checked against a measurement.", "states": [{"carriers": "two holes", "structure_in_HSE06": "Of the host's atoms, these have drawn together: Se–Se from 3.79 to 2.39 Å. Of the host's atoms, these have drawn apart: Se–Zr from 2.69 to 3.69 Å (×2). The sheet bends by 0.3 Å across the cell.", "transition": "(+2/0)", "above_the_valence_band_eV": {"HSE06": -0.48, "screened hybrid": -0.25, "r²SCAN+rVV10": -0.73}}]}, "formation_energy_eV_per_formula_unit": {"HSE06": -4.71, "r²SCAN+rVV10": -4.49, "rev-vdW-DF2": -3.9}}, "formation_energy_when_neutral_eV": {"caution": "Some of these results are doubtful; see the notes after them.", "from hcp Zr and solid Se (P3_121)": {"HSE06": 7.32, "r²SCAN+rVV10": 7.29, "rev-vdW-DF2": 6.29}, "Zr-rich": {"HSE06": 2.62, "r²SCAN+rVV10": 2.8, "rev-vdW-DF2": 2.4}, "Se-rich": {"HSE06": 12.03, "r²SCAN+rVV10": 11.77, "rev-vdW-DF2": 10.19}, "notes_on_the_results": {"caution": ["The defect overlaps its images, so this value depends on the cell's size. In r²SCAN+rVV10 it moves by +0.35 eV from Γ to the zone's boundary. In r²SCAN+rVV10 and rev-vdW-DF2 a carrier spreads over the cell, unlike in HSE06. At the charge 0, r²SCAN+rVV10 has another shape or spin than HSE06, and rev-vdW-DF2 starts from that."]}}, "energy_to_part_it_into_its_two_neutral_defects_eV": {"HSE06": -0.34, "r²SCAN+rVV10": -0.46, "rev-vdW-DF2": -0.85}, "charge_with_the_Fermi_level_at_mid_gap": {"HSE06": "+2 or +1", "screened hybrid": "+2 or +1", "r²SCAN+rVV10": "+2 or +1", "rev-vdW-DF2": "+1"}, "charges_stable_within_the_gap": {"HSE06": [2, 1, 0], "screened hybrid": [2, 1, 0]}, "charge_transition_levels": [{"transition": "(+2/+1)", "caution": "Some of these results are doubtful; see the notes after them.", "from_the_vacuum_eV": {"HSE06": -5.54, "screened hybrid": -5.53, "r²SCAN+rVV10": -5.56, "rev-vdW-DF2": -5.8, "r²SCAN+rVV10 with spin–orbit coupling": -5.55}, "above_the_valence_band_eV": {"HSE06": 0.64, "screened hybrid": 0.96, "r²SCAN+rVV10": 0.43, "rev-vdW-DF2": -0.04, "r²SCAN+rVV10 with spin–orbit coupling": 0.28}, "below_the_conduction_band_eV": {"HSE06": 0.57, "screened hybrid": 0.86, "r²SCAN+rVV10": 0.41, "rev-vdW-DF2": 0.49, "r²SCAN+rVV10 with spin–orbit coupling": 0.41}, "notes_on_the_results": {"caution": ["In r²SCAN+rVV10 and r²SCAN+rVV10 with spin–orbit coupling a carrier spreads over the cell, unlike in HSE06."]}}, {"transition": "(+1/0)", "caution": "Some of these results are doubtful; see the notes after them.", "from_the_vacuum_eV": {"HSE06": -5.18, "screened hybrid": -5.19, "r²SCAN+rVV10": -5.3, "rev-vdW-DF2": -5.44, "r²SCAN+rVV10 with spin–orbit coupling": -5.31}, "above_the_valence_band_eV": {"HSE06": 1.0, "screened hybrid": 1.3, "r²SCAN+rVV10": 0.69, "rev-vdW-DF2": 0.33, "r²SCAN+rVV10 with spin–orbit coupling": 0.52}, "below_the_conduction_band_eV": {"HSE06": 0.21, "screened hybrid": 0.52, "r²SCAN+rVV10": 0.15, "rev-vdW-DF2": 0.13, "r²SCAN+rVV10 with spin–orbit coupling": 0.17}, "notes_on_the_results": {"caution": ["In r²SCAN+rVV10, rev-vdW-DF2 and r²SCAN+rVV10 with spin–orbit coupling a carrier spreads over the cell, unlike in HSE06. At the charge 0, r²SCAN+rVV10 has another shape or spin than HSE06, and rev-vdW-DF2 starts from that."]}}], "agreement_of_the_methods": "HSE06, r²SCAN+rVV10 and rev-vdW-DF2 agree on the sign of the formation energy from the elements, and span 1.03 eV, or 14% of the largest. HSE06, screened hybrid, r²SCAN+rVV10 and rev-vdW-DF2 agree on its charge at mid-gap, though a level lies close to there. From the vacuum, the 4 functionals' (+2/+1) levels span 0.27 eV, or 22% of HSE06's gap. From the vacuum, the 4 functionals' (+1/0) levels span 0.26 eV, or 22% of HSE06's gap.", "states": [{"charge": 2, "method": "HSE06", "net_spin_μB": 2, "structure": "One Zr lies 0.45 Å beyond the sheet's outer plane of atoms, with 2 Se at 2.61 Å and 3 Zr at 3.00 (×2) and 3.46 Å. A site of Se is empty, and around it Zr–Zr is 3.99 (×2) and 4.11 Å, against 3.79 Å in the perfect sheet. A site of Se is empty, and around it Zr–Zr is 4.10 Å, against 3.79 Å in the perfect sheet. The two sites are 3.81 Å apart. The sheet bends by 0.2 Å across the cell.", "largest_moments_μB": ["Zr 1.12", "Zr 0.31", "Zr 0.31", "Zr 0.10", "Zr -0.08", "Se 0.05", "Se 0.05"], "Bader_charges_e": ["Zr +0.65"], "one_electron_levels_in_the_gap_eV": {"HSE06": ["0.33: up, filled, 67% on Zr, 33% on Se", "0.52: up, filled, 62% on Zr, 38% on Se", "0.80: down, filled, 66% on Zr, 34% on Se"], "r²SCAN+rVV10 with spin–orbit coupling": ["0.08: filled", "0.27: filled"]}, "charge_correction_eV": 1.86, "nearest_atoms": ["Zr 0.22 -0.13 1.97", "Se 0.71 -2.67 1.62", "Se 2.67 0.72 1.62", "Zr -1.18 -1.69 -0.18", "Zr 0.87 1.87 -0.18", "Zr -3.11 1.80 -0.28", "Zr 2.88 -1.66 0.38", "Se 2.76 -3.62 -1.45", "Se 4.52 -0.57 -1.45", "Se -4.74 0.62 1.41", "Se -2.92 -2.57 1.47", "Se -2.91 3.80 1.41", "Se 0.77 3.82 1.47", "Se -1.03 2.75 -1.71", "Se -2.90 -0.48 -1.71", "Se 2.82 2.78 -1.64", "Se -1.00 -3.82 -1.64"], "next_states_found": [{"higher_by_eV": {"HSE06": 0.07}, "net_spin_μB": 0, "structure": "One Zr lies 0.52 Å beyond the sheet's outer plane of atoms, bridging two atoms, with 2 Se at 2.57 Å and 3 Zr at 3.07 (×2) and 3.38 Å. A site of Se is empty, and around it Zr–Zr is 4.13 (×2) and 4.18 Å, against 3.79 Å in the perfect sheet. A site of Se is empty, and around it Zr–Zr is 4.07 (×2) and 4.18 Å, against 3.79 Å in the perfect sheet. The two sites are 3.82 Å apart. The sheet bends by 0.2 Å across the cell."}, {"higher_by_eV": {"HSE06": 0.1}, "net_spin_μB": 4, "structure": "One Zr lies 0.42 Å outwards and 1.36 Å sideways from a site of Se, with 2 Se at 2.63 Å and 3 Zr at 3.00 (×2) and 3.63 Å. From it, that site's other neighbours are 1 Zr at 4.32 Å. A site of Se is empty, and around it Zr–Zr is 4.14 and 4.19 (×2) Å, against 3.79 Å in the perfect sheet. The two sites are 3.81 Å apart. The sheet bends by 0.2 Å across the cell."}]}, {"charge": 1, "method": "HSE06", "net_spin_μB": 1, "structure": "One Zr lies 0.44 Å beyond the sheet's outer plane of atoms, bridging two atoms, with 2 Se at 2.58 Å and 3 Zr at 2.99 (×2) and 3.40 Å. A site of Se is empty, and around it Zr–Zr is 4.00 (×2) and 4.07 Å, against 3.79 Å in the perfect sheet. A site of Se is empty, and around it Zr–Zr is 4.03 (×2) and 4.07 Å, against 3.79 Å in the perfect sheet. The two sites are 3.81 Å apart. The sheet bends by 0.2 Å across the cell.", "largest_moments_μB": ["Zr 0.45", "Zr 0.12", "Zr 0.11", "Zr 0.11"], "Bader_charges_e": ["Zr +0.65"], "one_electron_levels_in_the_gap_eV": {"HSE06": ["0.45: up, filled, 79% on Zr, 21% on Se", "0.51: up, filled, 68% on Zr, 32% on Se", "0.70: up, filled, 65% on Zr, 35% on Se", "0.66: down, filled, 79% on Zr, 21% on Se", "0.70: down, filled, 67% on Zr, 33% on Se"], "r²SCAN+rVV10 with spin–orbit coupling": ["0.14: filled", "0.37: filled", "0.52: filled", "0.58: filled"]}, "charge_correction_eV": 0.53, "nearest_atoms": ["Zr 0.25 -0.14 1.96", "Se 0.68 -2.66 1.62", "Se 2.65 0.74 1.62", "Zr 0.89 1.84 -0.19", "Zr -1.15 -1.69 -0.18", "Zr -3.11 1.80 -0.29", "Zr 2.84 -1.64 0.36", "Se 0.75 3.82 1.46", "Se -2.93 -2.56 1.46", "Se -2.92 3.80 1.41", "Se -4.76 0.63 1.41", "Se 2.75 -3.62 -1.46", "Se 4.51 -0.57 -1.46", "Se -1.04 2.76 -1.71", "Se -2.91 -0.48 -1.71", "Se -1.01 -3.85 -1.65", "Se 2.83 2.80 -1.65"], "next_states_found": [{"higher_by_eV": {"HSE06": 0.06}, "net_spin_μB": 1, "structure": "One Zr lies 0.63 Å beyond the sheet's outer plane of atoms, with 2 Se at 2.58 Å and 3 Zr at 2.84, 3.04 and 3.55 Å. A site of Se is empty, and around it Zr–Zr is 3.47, 3.85 and 4.15 Å, against 3.79 Å in the perfect sheet. A site of Se is empty, and around it Zr–Zr is 4.15, 4.31 and 4.41 Å, against 3.79 Å in the perfect sheet. The two sites are 3.81 Å apart. The sheet bends by 0.2 Å across the cell."}, {"higher_by_eV": {"HSE06": 0.13}, "net_spin_μB": 3, "structure": "One Zr lies 0.41 Å beyond the sheet's outer plane of atoms, with 2 Se at 2.62 Å and 3 Zr at 2.99 (×2) and 3.46 Å. A site of Se is empty, and around it Zr–Zr is 3.98 (×2) and 4.13 Å, against 3.79 Å in the perfect sheet. A site of Se is empty, and around it Zr–Zr is 4.10 (×2) and 4.13 Å, against 3.79 Å in the perfect sheet. The two sites are 3.81 Å apart. The sheet bends by 0.2 Å across the cell."}]}, {"charge": 0, "method": "HSE06", "net_spin_μB": 0, "structure": "One Zr lies 0.39 Å beyond the sheet's outer plane of atoms, with 2 Se at 2.60 Å and 4 Zr at 2.90 (×2), 3.43 and 4.14 Å. A site of Se is empty, and around it Zr–Zr is 3.79 (×2) and 3.91 Å, against 3.79 Å in the perfect sheet. A site of Se is empty, and around it Zr–Zr is 3.91 and 3.97 (×2) Å, against 3.79 Å in the perfect sheet. The two sites are 3.81 Å apart. The sheet bends by 0.2 Å across the cell.", "Bader_charges_e": ["Zr +0.52"], "one_electron_levels_in_the_gap_eV": {"HSE06": ["0.62 (×2): filled, 74% on Zr, 26% on Se", "0.78: filled, 67% on Zr, 33% on Se"], "r²SCAN+rVV10 with spin–orbit coupling": ["0.05: filled", "0.28: filled", "0.54: filled"]}, "nearest_atoms": ["Zr 0.19 -0.11 1.90", "Se 0.68 -2.65 1.62", "Se 2.64 0.73 1.63", "Zr -1.07 -1.64 -0.23", "Zr 0.88 1.75 -0.23", "Zr -2.91 1.68 -0.19", "Zr 2.85 -1.64 0.36", "Se 0.79 3.77 1.44", "Se -2.87 -2.56 1.44", "Se -4.71 0.59 1.44", "Se -2.86 3.79 1.44", "Se 2.77 -3.62 -1.44", "Se 4.52 -0.58 -1.44", "Se -1.03 2.79 -1.76", "Se -2.93 -0.51 -1.76", "Se 2.84 2.78 -1.70", "Se -0.99 -3.85 -1.70"], "next_states_found": [{"higher_by_eV": {"HSE06": 0.03}, "net_spin_μB": 2, "structure": "One Zr lies 0.41 Å beyond the sheet's outer plane of atoms, bridging two atoms, with 2 Se at 2.58 Å and 3 Zr at 2.98 (×2) and 3.39 Å. A site of Se is empty, and around it Zr–Zr is 3.99 (×2) and 4.08 Å, against 3.79 Å in the perfect sheet. A site of Se is empty, and around it Zr–Zr is 4.03 (×2) and 4.08 Å, against 3.79 Å in the perfect sheet. The two sites are 3.82 Å apart. The sheet bends by 0.2 Å across the cell."}, {"higher_by_eV": {"HSE06": 0.11}, "net_spin_μB": 2, "structure": "One Zr lies 0.60 Å beyond the sheet's outer plane of atoms, with 2 Se at 2.58 and 2.60 Å and 3 Zr at 2.83, 3.03 and 3.54 Å. A site of Se is empty, and around it Zr–Zr is 3.48, 3.84 and 4.16 Å, against 3.79 Å in the perfect sheet. A site of Se is empty, and around it Zr–Zr is 4.16, 4.32 and 4.42 Å, against 3.79 Å in the perfect sheet. The two sites are 3.81 Å apart. The sheet bends by 0.2 Å across the cell."}]}], "lowest_neutral_shapes_of_the_search": [{"method": "r²SCAN+rVV10, roughly, in the small cell", "above_the_lowest_eV": 0.0, "net_spin_μB": 0, "structure": "One Zr lies 0.37 Å beyond the sheet's outer plane of atoms, with 2 Se at 2.62 Å and 4 Zr at 2.92 (×2), 3.43 and 4.17 Å. A site of Se is empty, and around it Zr–Zr is 3.83 (×2) and 3.97 Å, against 3.79 Å in the perfect sheet. A site of Se is empty, and around it Zr–Zr is 3.97 and 3.99 (×2) Å, against 3.79 Å in the perfect sheet. The two sites are 3.83 Å apart."}, {"method": "r²SCAN+rVV10, roughly, in the small cell", "above_the_lowest_eV": 0.01, "net_spin_μB": 0, "structure": "One Zr lies 0.63 Å beyond the sheet's outer plane of atoms, with 2 Se at 2.59 Å and 3 Zr at 2.88, 3.04 and 3.51 Å. A site of Se is empty, and around it Zr–Zr is 3.51, 3.82 and 4.17 Å, against 3.79 Å in the perfect sheet. A site of Se is empty, and around it Zr–Zr is 4.17 and 4.36 (×2) Å, against 3.79 Å in the perfect sheet. The two sites are 3.83 Å apart."}, {"method": "r²SCAN+rVV10, roughly, in the small cell", "above_the_lowest_eV": 0.01, "net_spin_μB": 2, "structure": "One Zr lies 0.38 Å beyond the sheet's outer plane of atoms, bridging two atoms, with 2 Se at 2.59 Å and 3 Zr at 2.98, 3.00 and 3.34 Å. A site of Se is empty, and around it Zr–Zr is 4.02 (×2) and 4.14 Å, against 3.79 Å in the perfect sheet. A site of Se is empty, and around it Zr–Zr is 4.00 (×2) and 4.14 Å, against 3.79 Å in the perfect sheet. The two sites are 3.82 Å apart."}, {"method": "r²SCAN+rVV10, roughly, in the small cell", "above_the_lowest_eV": 0.2, "net_spin_μB": 0, "structure": "One Zr lies 0.07 Å inwards and 1.36 Å sideways from a site of Se, with 3 Se at 2.61, 2.66 and 2.83 Å and 4 Zr at 2.92, 2.99, 3.39 and 3.81 Å. A site of Se is empty, and around it Zr–Zr is 3.95 and 4.31 (×2) Å, against 3.79 Å in the perfect sheet. The two sites are 3.83 Å apart."}], "run_times": ["r²SCAN+rVV10 single point in our DFT code (36 atoms): 15 s on 4 vCPUs (AMD EPYC).", "r²SCAN+rVV10 rough relaxations of the search, up to eight in turn, in our DFT code, 21 runs (35 atoms): 72 to 3,508 s each on 4 vCPUs (AMD EPYC 9755).", "relaxations with a learned potential, and not DFT (35 atoms): 6 s on one shared H100.", "r²SCAN+rVV10 single point in our DFT code, 5 runs (107 to 108 atoms): 42 to 339 s each on 16 vCPUs (AMD EPYC, AMD EPYC 9755).", "r²SCAN+rVV10 relaxation in our DFT code, 20 runs (107 atoms): 194 to 1,189 s each on 16 vCPUs (AMD EPYC 9755, Intel Xeon 6975P-C).", "HSE06 single point in our DFT code (108 atoms): 16 s on one H200.", "HSE06 relaxation in our DFT code, 16 runs (107 atoms): 14 to 45 s each on one H100.", "HSE06 search for a lower electronic state in our DFT code, 6 runs (107 atoms): 46 to 135 s each on one H100.", "r²SCAN+rVV10 search for a lower electronic state in our DFT code, 6 runs (107 atoms): 571 to 5,517 s each on 16 vCPUs (AMD EPYC 9755).", "screened hybrid single point in our DFT code (108 atoms): 32 s on one H200.", "screened hybrid single point with a search for a lower electronic state in our DFT code, 3 runs (107 atoms): 59 to 155 s each on one H100.", "rev-vdW-DF2 single point in our DFT code (108 atoms): 57 s on 16 vCPUs (AMD EPYC).", "rev-vdW-DF2 relaxation with a search for a lower electronic state in our DFT code, 3 runs (107 atoms): 457 to 865 s each on 16 vCPUs (AMD EPYC 9755).", "r²SCAN+rVV10 spin–orbit single point in our DFT code (108 atoms): 15 s on one H200.", "r²SCAN+rVV10 spin–orbit single point with a search for a lower electronic state in our DFT code, 3 runs (107 atoms): 54 to 295 s each on one H100."]}